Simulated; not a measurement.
{"material": "amorphous Ta₀.₇Al₀.₃O₂.₂ on 4H-SiC", "family": "amorphous insulators on GaN and silicon carbide", "design": {"channel": "4H-SiC", "host": "Ta", "guest": "Al", "share": 0.3, "nitrogen": 0}, "what": "one cell of amorphous Ta₀.₇Al₀.₃O₂.₂", "formula": "Al9Ta21O66", "method": "Quenched from the melt with the learned potential PET-MAD, which also gave the vibrations, and relaxed with its cell in r²SCAN (our DFT code). The gap with vibrations is from one snapshot, so its difference from the gap at rest is noisy. A gap is at Γ. It passes over one filled level for every 20 anions, and up to as many empty ones that are spread over fewer than ten atoms. The optical permittivity is from r²SCAN in VASP.", "check_against_measurements": {"summary": "Barriers for holes were compared with 18 photoemission values from three groups, mostly of simple oxides on GaN. A change of insulator within one group's values was 0.63 eV off, against 1.03 eV for predicting no change, but among the metal oxides alone it was hardly better than predicting no change. Barriers for electrons failed the same check (1.6 eV off, no better than no change), and oxynitrides, the interface's own dipole and the other properties are unchecked.", "properties": {"barrier for holes": {"bar": "missed, with an error in a change of 0.63 eV, where 0.5 was allowed and predicting no change gives 1.03", "least_change_taken_as_resolved": "0.65 eV"}}, "failed": {"barrier for electrons": "an error in a change of 1.63 eV, against a bar of 0.50 and 1.60 for predicting no change"}}, "known_limit": "Against 12 measured cases on GaN and SiC, ten of this method's conduction edges were within about 0.8 eV, as often high as low. MgO's was about 3 eV too low, and that of an oxide of Al and Ti 1.5 eV too high. So a change in the barrier for electrons between insulators was no better than predicting none.", "caveats": ["By our own rule, a cell is partly crystallised if its cations' strongest Bragg peak is over half a perfect crystal's. Glassy ones have 0.15 to 0.4 of it, and some lie between.", "The hybrid's gaps of these glasses can miss those of real films by about 2 eV either way. Silica's is 9.9 eV against a measured 8.9 (Afanas'ev and Stesmans, 2000), and MgO's barriers on GaN are 2.3 eV for holes and 0.1 for electrons, against a measured 1.2 and 2.8 (Supardan and colleagues, 2019)."], "quench_ps": 13.8, "partly_crystallised": false, "density_g_cm3": 5.7, "optical_permittivity_zz": 3.198, "gap_ev": {"r2scan": 4.191, "hse06": 5.305, "dielectric_dependent_pbe0": 6.679, "dielectric_dependent_pbe0_with_vibrations": 6.33}, "cations": {"Al": {"anions_around": 4.222, "median_bond_angstrom": 1.776}, "Ta": {"anions_around": 5.476, "median_bond_angstrom": 1.95}}, "largest_force_left_ev_angstrom": 0.022, "structure_from_learned_potential": {"lattice_angstrom": [[11.369, 0.0, 0.0], [0.0, 11.369, 0.0], [0.0, 0.0, 11.369]], "sites_fractional": [["O", 0.2312, 0.9033, 0.3], ["Al", 0.2426, 0.0635, 0.272], ["O", 0.9532, 0.5704, 0.233], ["O", 0.0571, 0.0939, 0.9182], ["Ta", 0.8988, 0.0952, 0.8801], ["O", 0.0983, 0.0716, 0.3759], ["O", 0.3135, 0.8074, 0.0729], ["Ta", 0.5116, 0.4838, 0.6226], ["O", 0.6298, 0.5854, 0.0459], ["O", 0.1074, 0.6641, 0.3539], ["O", 0.8456, 0.0233, 0.5495], ["O", 0.1415, 0.8602, 0.8311], ["O", 0.2492, 0.7538, 0.5021], ["O", 0.6042, 0.0899, 0.1737], ["Al", 0.3422, 0.647, 0.4388], ["Ta", 0.7971, 0.8424, 0.2934], ["O", 0.9648, 0.5204, 0.008], ["O", 0.6164, 0.0344, 0.5216], ["Ta", 0.1083, 0.496, 0.3239], ["O", 0.7685, 0.8928, 0.1339], ["O", 0.27, 0.9906, 0.6126], ["O", 0.2645, 0.5093, 0.4139], ["Ta", 0.5923, 0.0598, 0.3646], ["Ta", 0.7086, 0.9837, 0.6594], ["Ta", 0.2198, 0.7656, 0.9411], ["O", 0.6389, 0.3962, 0.1685], ["O", 0.9599, 0.4704, 0.4261], ["O", 0.2464, 0.6131, 0.8943], ["O", 0.8779, 0.2448, 0.8202], ["O", 0.5755, 0.3569, 0.7022], ["O", 0.9892, 0.3522, 0.2166], ["O", 0.4796, 0.6472, 0.5185], ["Ta", 0.0177, 0.1938, 0.265], ["Al", 0.2383, 0.1376, 0.6403], ["O", 0.2968, 0.2605, 0.5677], ["Ta", 0.7351, 0.3029, 0.7417], ["O", 0.0782, 0.1429, 0.633], ["O", 0.8407, 0.9801, 0.7759], ["Ta", 0.196, 0.2157, 0.922], ["O", 0.0518, 0.8992, 0.5291], ["O", 0.6586, 0.5664, 0.6237], ["O", 0.5438, 0.2591, 0.0139], ["O", 0.5463, 0.8078, 0.1511], ["O", 0.145, 0.1408, 0.1775], ["Ta", 0.8166, 0.5482, 0.3377], ["O", 0.6925, 0.151, 0.7142], ["O", 0.5955, 0.7901, 0.916], ["O", 0.474, 0.9497, 0.3383], ["Ta", 0.5897, 0.4196, 0.0011], ["Ta", 0.1332, 0.8184, 0.4091], ["Ta", 0.4673, 0.1195, 0.0679], ["O", 0.7045, 0.3961, 0.887], ["O", 0.4486, 0.4676, 0.9386], ["O", 0.1594, 0.4935, 0.1687], ["O", 0.4747, 0.4045, 0.4821], ["Al", 0.8784, 0.3432, 0.4728], ["Ta", 0.5806, 0.3894, 0.3208], ["O", 0.0806, 0.3049, 0.9958], ["Al", 0.0496, 0.4163, 0.0875], ["O", 0.3282, 0.169, 0.3506], ["Ta", 0.0007, 0.0607, 0.518], ["Al", 0.3228, 0.4836, 0.8491], ["O", 0.248, 0.3485, 0.8394], ["O", 0.8931, 0.1202, 0.1967], ["Ta", 0.648, 0.6946, 0.5103], ["Al", 0.7595, 0.0544, 0.1459], ["O", 0.3821, 0.521, 0.7106], ["Al", 0.2514, 0.9451, 0.7568], ["Ta", 0.9429, 0.66, 0.0813], ["Ta", 0.667, 0.7419, 0.0502], ["O", 0.5904, 0.2268, 0.3684], ["O", 0.3775, 0.7109, 0.3026], ["O", 0.9555, 0.8424, 0.3233], ["O", 0.4234, 0.3743, 0.2768], ["Ta", 0.3989, 0.8462, 0.2169], ["O", 0.8276, 0.7231, 0.9852], ["O", 0.6591, 0.8018, 0.3789], ["Ta", 0.3169, 0.3191, 0.4137], ["O", 0.3199, 0.1973, 0.0244], ["O", 0.7469, 0.0075, 0.3189], ["O", 0.6385, 0.5556, 0.3584], ["O", 0.3537, 0.854, 0.8377], ["Al", 0.5002, 0.8948, 0.8582], ["O", 0.8171, 0.6586, 0.4555], ["O", 0.3623, 0.0234, 0.1665], ["O", 0.496, 0.0143, 0.9556], ["O", 0.7882, 0.0891, 0.9978], ["O", 0.8186, 0.3535, 0.6122], ["O", 0.7665, 0.386, 0.3726], ["O", 0.0792, 0.7422, 0.0421], ["O", 0.7856, 0.6855, 0.2086], ["O", 0.5722, 0.9522, 0.7402], ["O", 0.1548, 0.3295, 0.3658], ["O", 0.2528, 0.1059, 0.7969], ["O", 0.6955, 0.8133, 0.6097], ["O", 0.9413, 0.2107, 0.4301]]}, "structure_after_r2scan": {"lattice_angstrom": [[11.116, -0.301, 0.061], [-0.301, 11.306, 0.004], [0.061, 0.004, 11.828]], "sites_fractional": [["O", 0.2298, 0.901, 0.2996], ["Al", 0.2423, 0.061, 0.2744], ["O", 0.9534, 0.5681, 0.236], ["O", 0.0496, 0.1005, 0.9086], ["Ta", 0.8876, 0.1002, 0.8755], ["O", 0.0958, 0.0702, 0.376], ["O", 0.3169, 0.8089, 0.0718], ["Ta", 0.5091, 0.4788, 0.6164], ["O", 0.6241, 0.591, 0.0459], ["O", 0.1046, 0.6618, 0.3587], ["O", 0.8405, 0.0129, 0.546], ["O", 0.1397, 0.8559, 0.8425], ["O", 0.2546, 0.7581, 0.4975], ["O", 0.6066, 0.0869, 0.1716], ["Al", 0.3418, 0.6496, 0.4351], ["Ta", 0.7992, 0.8424, 0.289], ["O", 0.963, 0.5107, 0.0208], ["O", 0.6108, 0.0388, 0.5146], ["Ta", 0.111, 0.4933, 0.323], ["O", 0.7743, 0.894, 0.1339], ["O", 0.2701, 0.9854, 0.6255], ["O", 0.2632, 0.5079, 0.4161], ["Ta", 0.5951, 0.0588, 0.3603], ["Ta", 0.697, 0.9911, 0.6505], ["Ta", 0.2228, 0.7628, 0.9432], ["O", 0.6399, 0.4044, 0.1667], ["O", 0.9605, 0.4693, 0.4245], ["O", 0.2503, 0.6111, 0.895], ["O", 0.8668, 0.252, 0.8237], ["O", 0.5708, 0.3576, 0.6993], ["O", 0.9968, 0.355, 0.223], ["O", 0.4789, 0.6431, 0.5123], ["Ta", 0.0214, 0.1954, 0.2714], ["Al", 0.238, 0.1325, 0.6465], ["O", 0.2924, 0.2572, 0.5679], ["Ta", 0.7337, 0.3122, 0.7361], ["O", 0.0756, 0.1348, 0.6314], ["O", 0.8244, 0.991, 0.7693], ["Ta", 0.197, 0.2162, 0.9199], ["O", 0.0501, 0.8966, 0.5266], ["O", 0.6608, 0.5638, 0.6119], ["O", 0.5485, 0.2618, 0.0211], ["O", 0.5483, 0.8084, 0.152], ["O", 0.1486, 0.1426, 0.1867], ["Ta", 0.8195, 0.5502, 0.3436], ["O", 0.6877, 0.1604, 0.6989], ["O", 0.6035, 0.7999, 0.9208], ["O", 0.4732, 0.9448, 0.3338], ["Ta", 0.5918, 0.4249, 0.9981], ["Ta", 0.1335, 0.8164, 0.4119], ["Ta", 0.4702, 0.117, 0.0685], ["O", 0.7005, 0.4055, 0.8804], ["O", 0.449, 0.4623, 0.9352], ["O", 0.1676, 0.501, 0.1744], ["O", 0.4759, 0.396, 0.4805], ["Al", 0.8747, 0.3401, 0.4722], ["Ta", 0.5801, 0.39, 0.3127], ["O", 0.0964, 0.3046, 0.0101], ["Al", 0.0579, 0.4164, 0.0944], ["O", 0.3282, 0.163, 0.3598], ["Ta", 0.9995, 0.0563, 0.5152], ["Al", 0.3266, 0.4861, 0.8454], ["O", 0.2458, 0.349, 0.8346], ["O", 0.8941, 0.1282, 0.1941], ["Ta", 0.65, 0.6969, 0.5077], ["Al", 0.7613, 0.0545, 0.1429], ["O", 0.3867, 0.5225, 0.7107], ["Al", 0.2523, 0.9441, 0.7658], ["Ta", 0.9422, 0.6528, 0.0883], ["Ta", 0.6698, 0.7493, 0.0507], ["O", 0.5867, 0.2242, 0.3542], ["O", 0.3727, 0.709, 0.2995], ["O", 0.9587, 0.8469, 0.3232], ["O", 0.417, 0.3744, 0.2812], ["Ta", 0.3971, 0.8438, 0.2143], ["O", 0.8326, 0.7207, 0.9938], ["O", 0.6609, 0.7995, 0.3786], ["Ta", 0.3152, 0.3132, 0.4183], ["O", 0.3216, 0.185, 0.015], ["O", 0.7491, 0.0074, 0.3143], ["O", 0.6397, 0.5552, 0.355], ["O", 0.3556, 0.8553, 0.8445], ["Al", 0.5064, 0.8986, 0.8629], ["O", 0.8222, 0.6638, 0.4545], ["O", 0.3621, 0.0252, 0.1702], ["O", 0.5044, 0.0157, 0.9585], ["O", 0.7862, 0.0841, 0.9976], ["O", 0.8252, 0.3583, 0.6112], ["O", 0.7602, 0.3856, 0.3803], ["O", 0.0836, 0.7366, 0.0485], ["O", 0.7888, 0.6861, 0.2102], ["O", 0.5629, 0.9529, 0.7381], ["O", 0.1525, 0.324, 0.3654], ["O", 0.2529, 0.106, 0.7979], ["O", 0.6851, 0.8178, 0.606], ["O", 0.9368, 0.2076, 0.431]]}, "run_times": ["r²SCAN and HSE06 on the channel's crystal in our DFT code (8 atoms): 8 s on 16 vCPUs (Intel Xeon).", "melt, quench and vibrations of the glass with PET-MAD, 6 runs (96 atoms): 1,826 to 2,094 s each on 4 vCPUs (AMD EPYC).", "r²SCAN relaxation of the glass in our DFT code, 6 runs (96 atoms): 164 to 780 s each on 16 vCPUs (AMD EPYC).", "levels of the glass in our DFT code, once with HSE06 and twice with dielectric-dependent PBE0, 6 runs (96 atoms): 174 to 640 s each on 16 vCPUs (AMD EPYC, Intel Xeon).", "melt and quench of the insulator on the channel with PET-MAD, 10 runs (276 atoms): 611 to 3,280 s each on 16 vCPUs (AMD EPYC, Intel Xeon).", "r²SCAN relaxation of the stack in our DFT code, 10 runs (372 atoms): 207 to 531 s each on 16 vCPUs (AMD EPYC, Intel Xeon)."]}